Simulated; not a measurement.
{"formula": "SrAg2ZnIn", "space_group": "Imm2", "property": "electric field gradients and quadrupole couplings", "method": {"name": "r²SCAN", "program": "dft", "known_error": "In our tests on 74 crystals, 83 quadrupole couplings of various elements lay typically 10% from the measured ones, and within 25% four times in five, though small ones can be far off."}, "notes": ["The gradients are for atoms at rest. Vzz is the tensor's principal value of largest size. A coupling is the size of eQVzz/h, for the isotope's tabulated quadrupole moment Q (Stone, IAEA, INDC(NDS)-0833, 2021). A site's number counts its element's sites in the structure's order.", "Spin–orbit coupling is left out, which can move the gradients at and beside In. In our tests it moved some heavy elements' by next to nothing, and Bi's in Bi₂Se₃ by over half."], "caution": "Some of these results are doubtful; see the notes after them.", "structure": {"cell": {"a": 4.546, "b": 4.482, "c": 11.487}, "sites": [["Sr", "2a", 0, 0, 0], ["Ag", "2a", 0, 0, 0.3928], ["Ag", "2b", 0, 0.5, 0.7421], ["Zn", "2a", 0, 0, 0.6165], ["In", "2b", 0, 0.5, 0.2474]], "relaxed_in": "r²SCAN", "starting_structure": "a calculated one from the Alexandria database"}, "values": {"sites": {"Sr": {"Vzz_1e21_V_per_m2": -1.53, "asymmetry": 0.82, "isotope": "87Sr", "quadrupole_coupling_size_MHz": 11.3, "highest_NQR_line_MHz": 1.78}, "Ag1": {"Vzz_1e21_V_per_m2": 6.08, "asymmetry": 0.75}, "Ag2": {"Vzz_1e21_V_per_m2": 4.89, "asymmetry": 0.15}, "Zn": {"Vzz_1e21_V_per_m2": 2.43, "asymmetry": 0.47, "isotope": "67Zn", "quadrupole_coupling_size_MHz": 7.18, "highest_NQR_line_MHz": 2.07}, "In": {"Vzz_1e21_V_per_m2": 5.77, "asymmetry": 0.98, "isotope": "115In", "quadrupole_coupling_size_MHz": 108, "highest_NQR_line_MHz": 16.4}}}, "ground_state": {"method": "r²SCAN", "program": "dft", "energy_above_hull_meV_per_atom": 50, "magnetic_order": "none"}, "notes_on_the_results": {"notes": ["At In, a coarser mesh of k-points changes the gradient by 12%.", "By Löwdin's projections, In's p orbital along the axis of Vzz holds 0.85 electrons, and the two across it 0.98 each on average. These counts move charge from anions to cations, so they compare only between sites with like neighbours, and to about 0.03 electron. In our tests an imbalance of under 0.2 electron followed the gradient poorly.", "At Sr, Ag1, Ag2 and Zn, a coarser mesh of k-points may change the gradient by up to a quarter, or by 0.04 × 10²¹ V/m² where it is small.", "Where the asymmetry is near 1, Vzz's sign and axis say little."]}, "run_times": {"this_property": ["r²SCAN single point with electric field gradients (5 atoms, 3,600 k-points): 27 s on 16 vCPUs (AMD EPYC).", "r²SCAN single point with electric field gradients (5 atoms, 1,600 k-points): 46 s on 4 vCPUs (AMD EPYC).", "r²SCAN single point (5 atoms, 864 k-points): 44 s on 4 vCPUs (AMD EPYC).", "Together these used 13 vCPU-minutes."]}}